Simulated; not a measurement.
{"formula": "Fe2RhO6", "space_group": "P4_2/mnm", "property": "magnetic ground state among collinear orders", "method": {"name": "r²SCAN+U (U = 2.5 eV on Fe)", "program": "dft", "known_error": "On oxides and halides with a U in our tests, it told rightly whether a magnet has a net moment or is an antiferromagnet in 158 of 184, missed measured ordered moments by 0.3 μB on average, and gave an order to 10 of 11 that really have none. Its competing phases and elements may have used any of our builds. Put on one zero, their energies agreed within 0.13 meV per atom in nine of ten, but about one magnetic run in fifty ended in another state."}, "notes": ["The moments are spins alone, and a site's is that within a sphere whose radius is about 0.4 of its atom's shortest bond. That holds only a third to three quarters of a 4d or 5d ion's spin.", "A label such as O1 counts that element's sites, in the structure's order.", "The polarisation is averaged over about 0.1 eV."], "caution": "Some of these results are doubtful; see the notes after them.", "structure": {"cell": {"a": 4.478, "c": 9.114}, "sites": [["Fe", "4e", 0, 0, 0.3342], ["Rh", "2a", 0, 0, 0], ["O", "4f", 0.2998, 0.2998, 0], ["O", "8j", 0.3041, 0.3041, 0.3328]], "relaxed_in": "r²SCAN+U (U = 2.5 eV on Fe)", "starting_structure": "a calculated one from the Alexandria database"}, "values": {"magnetic_order": "ferrimagnetic", "kind_of_order_is_decided_in_this_method": true, "net_moment_μB_per_formula_unit": 7.0, "magnetisation_T": 0.89, "site_moments_μB": {"Fe": 3.69, "Rh": -0.73, "O1": -0.06}, "spin_polarisation_at_fermi_level_percent": 100, "whole_band_gap_of_the_insulating_spin_eV": 1.18, "list_of_orders": [{"order": "parallel spins on Fe with Rh opposed", "energy_meV_per_magnetic_atom": 0}, {"order": "spins opposed in none of the Fe–Fe pairs at 3.02 Å, half at 3.52 Å and all at 4.48 Å", "energy_meV_per_magnetic_atom": 20}, {"order": "spins opposed in none of the Fe–Fe pairs at 3.02 Å, all at 3.52 Å and none at 4.48 Å", "energy_meV_per_magnetic_atom": 42}, {"order": "spins opposed in none of the Fe–Fe pairs at 3.02 Å, half at 3.52 Å and half at 4.48 Å", "energy_meV_per_magnetic_atom": 42}, {"order": "spins opposed in all of the Fe–Fe pairs at 3.02 Å, half at 3.52 Å and all at 4.48 Å", "energy_meV_per_magnetic_atom": 65}]}, "ground_state": {"method": "r²SCAN+U", "program": "dft", "energy_above_hull_meV_per_atom": 108}, "notes_on_the_results": {"notes": ["By their coarse meshes of k-points, the list's energies can be several meV off.", "Spins are parallel out to 3.02 Å, and opposed in all of the Fe–Rh pairs at 3.05 Å and in all at 3.51 Å.", "This is the lowest state found from 15 collinear starts. The list's distances and energies, per Fe or Rh atom, are from rougher runs with fewer k-points, on the structure relaxed from parallel spins. With the two compared states relaxed and with the full k-points, the best other state of short period whose large spins aren't parallel (spins opposed in none of the pairs at 3.02 Å, all at 3.52 Å and none at 4.48 Å) lies 34 meV per Fe or Rh atom higher. An order that turns over less often, as with two layers up and two down, or unevenly, as with one spin in four, lies closer to parallel spins, at +17.7 meV per Fe or Rh atom with the full k-points, but isn't counted as the best other state. At least one more order whose period is longer than the shortest in its direction lies closer too, and isn't counted either. The list leaves out further states, from +49 up.", "The electrons with a U may settle in several states, and this is the lowest that a search found in this cell.", "It is a half-metal, with its gap in the minority spin.", "The crystal comes out as a metal with its U, which suits insulators: a U favours moments, and an order of charges or orbitals that would open a gap can be missed.", "The ground state leaves out spin–orbit coupling, which is strong on Rh, and can change or remove the moments, and with them the order and any gap."]}}